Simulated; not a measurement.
{"formula": "LiSrSb", "space_group": "Pnma", "property": "Seebeck coefficient against doping and temperature", "of": {"carriers": "electrons"}, "method": {"name": "Boltzmann equation at a constant relaxation time, on HSE06's bands with spin–orbit coupling, as our own script fitted them to its levels and r²SCAN's", "program": "The DFT code and BoltzTraP2 26.3.1", "known_error": "In our tests on 16 doped crystals with gaps under 1 eV in r²SCAN, it missed 66 measured coefficients by 20 μV/K in the median, and nine in ten by under 70. Our checks add no k-points between the lines that a note describes, so a value can occasionally be off by several times what they show, above all where many bands cross near an edge, as in a supercell."}, "notes": ["Each mass is that of one parabolic band with as many electrons and the same conductivity or Seebeck coefficient.", "The values without an axis are for grains of all orientations side by side.", "While one sign of carrier conducts, the coefficient depends on how the relaxation time changes with energy, and not on its length. The second set of values has scattering in proportion to the density of states, which in doped crystals missed measurements by more, nearly always falling short, and sometimes had the wrong sign.", "Doping only moves the Fermi level in the static crystal's bands, which is crude at 10²¹ per cm³. Phonon drag and polarons are left out, and whether the crystal can be so doped or so heated isn't calculated.", "The remaining notes are on the crystal's structure and ground state.", "Without spin–orbit coupling, a narrow gap in r²SCAN+rVV10 of a compound of Sb, Te, Hg or Tl can be too wide as well as too narrow.", "With spin–orbit coupling a gap in r²SCAN+rVV10 is usually too narrow, so it needn't be nearer the real one than the gap without."], "caution": "Some of these results are doubtful; see the notes after them.", "structure": {"cell": {"a": 8.026, "b": 4.814, "c": 8.43}, "sites": [["Li", "4c", 0.1588, 0.25, 0.0757], ["Sr", "4c", 0.0033, 0.25, 0.7079], ["Sb", "4c", 0.2767, 0.25, 0.4067]], "relaxed_in": "r²SCAN+rVV10", "starting_structure": "a measured one from the Crystallography Open Database"}, "values": {"net_doping_per_cm3": [1e+18, 1e+19, 1e+20, 1e+21], "seebeck_coefficient_microvolt_per_K": {"300 K": [-430, -239, -106, -39], "600 K": [-556, -361, -191, -74], "900 K": [-620, -437, -251, -103]}, "seebeck_coefficient_with_scattering_by_density_of_states_microvolt_per_K": {"300 K": [-377, -185, -28, -16], "600 K": [-464, -268, -95, -29], "900 K": [-497, -332, -151, -42]}, "seebeck_coefficient_by_axis_microvolt_per_K": {"a": {"300 K": [-431, -240, -108, -40], "600 K": [-559, -364, -195, -77], "900 K": [-606, -440, -255, -105]}, "b": {"300 K": [-427, -235, -93, -37], "600 K": [-540, -345, -174, -69], "900 K": [-610, -419, -235, -96]}, "c": {"300 K": [-453, -266, -155, -42], "600 K": [-616, -421, -240, -81], "900 K": [-662, -484, -290, -112]}}, "conductivity_over_relaxation_time_1e18_per_ohm_m_s": {"300 K": [0.068, 0.68, 6.5, 50], "600 K": [0.063, 0.63, 6.0, 48], "900 K": [0.058, 0.57, 5.5, 45]}, "conductivity_over_relaxation_time_by_axis_1e18_per_ohm_m_s": {"a": {"300 K": [0.035, 0.35, 3.3, 27], "600 K": [0.033, 0.33, 3.2, 26], "900 K": [0.031, 0.3, 2.9, 25]}, "b": {"300 K": [0.15, 1.5, 13, 77], "600 K": [0.13, 1.2, 11, 75], "900 K": [0.11, 1.0, 9.7, 71]}, "c": {"300 K": [0.023, 0.24, 3.1, 45], "600 K": [0.031, 0.32, 3.7, 43], "900 K": [0.038, 0.37, 3.9, 41]}}, "undoped_seebeck_coefficient_microvolt_per_K": {"600 K": 76, "900 K": 29}, "undoped_seebeck_coefficient_with_scattering_by_density_of_states_microvolt_per_K": {"600 K": 498, "900 K": 345}, "undoped_seebeck_coefficient_by_axis_microvolt_per_K": {"a": {"600 K": 538, "900 K": 333}, "b": {"600 K": -449, "900 K": -278}, "c": {"600 K": 332, "900 K": 149}}, "undoped_conductivity_over_relaxation_time_1e18_per_ohm_m_s": {"600 K": 0.0002, "900 K": 0.01}, "undoped_conductivity_over_relaxation_time_by_axis_1e18_per_ohm_m_s": {"a": {"600 K": 0.00021, "900 K": 0.01}, "b": {"600 K": 0.00025, "900 K": 0.013}, "c": {"600 K": 0.00014, "900 K": 0.0082}}, "undoped_carriers_of_each_sign_per_cm3": {"600 K": 1400000000000000.0, "900 K": 8.2e+16}, "fermi_level_above_the_conduction_band_bottom_eV": {"300 K": [-0.06, 0.0, 0.12, 0.34], "600 K": [-0.19, -0.07, 0.08, 0.33], "900 K": [-0.35, -0.17, 0.03, 0.31]}, "conductivity_mass_in_electron_masses": {"300 K": [0.41, 0.41, 0.44, 0.57], "600 K": [0.44, 0.45, 0.47, 0.59], "900 K": [0.49, 0.49, 0.51, 0.62]}, "seebeck_mass_in_electron_masses": {"300 K": [0.61, 0.62, 0.83, 1.3], "600 K": [0.81, 0.83, 0.96, 1.3], "900 K": [0.99, 1.0, 1.1, 1.2]}, "highest_power_factor_over_relaxation_time_1e10_W_per_m_K2_s": {"300 K": 9.1, "600 K": 29, "900 K": 51}, "doping_at_that_power_factor_per_cm3": {"300 K": 3e+20, "600 K": 5e+20, "900 K": 6e+20}, "seebeck_coefficient_at_that_power_factor_microvolt_per_K": {"300 K": -74, "600 K": -108, "900 K": -134}, "with_a_coefficient_of_at_least_100_microvolt_per_K": {"highest_power_factor_over_relaxation_time_1e10_W_per_m_K2_s": {"300 K": 7.7}, "doping_at_that_power_factor_per_cm3": {"300 K": 1e+20}, "seebeck_coefficient_at_that_power_factor_microvolt_per_K": {"300 K": -100}}, "gap_of_these_bands_eV": 1.01}, "ground_state": {"method": "r²SCAN+rVV10", "program": "dft", "energy_above_hull_meV_per_atom": 0, "magnetic_order": "none"}, "notes_on_the_results": {"notes": ["The bands are r²SCAN's, corrected by a fit to HSE06's own levels at 39 k-points. Near the edges the fit misses a point that is left out of it by about 1 meV, on average.", "The bands have a gap of 1.01 eV, against a gap of 0.87 eV in r²SCAN with spin–orbit coupling.", "Within 0.3 eV of their bottom, the conduction bands have minima at Γ (one valley) and at the zone-boundary point k = (0, 0.5, 0.5) (one valley, shared by 2 bands, 0.12 eV higher). Here k is in the reciprocal axes of the conventional cell. Valleys with a barrier of under 15 meV between them count as one. Where two bands cross, the interpolation can make the crossing look like a valley.", "The sums count the calculated bands' states within 1.2 eV of the band edges, with BoltzTraP2's limit on the Fermi function's argument (fd._FD_XMAX) set to 60. For the second set, our script finds the mean squared velocity at each energy in bins of 0.005 meV, on up to eight randomly shifted k-meshes.", "BoltzTraP2 interpolated the bands from 549 k-points that symmetry leaves distinct, and misses further points near the edges by about 1 meV. The crystal's lattice planes lie up to 8.4 Å apart, so each k-point near a band edge was put on a line of 16 across the zone, at right angles to those planes. As a check, the sums were repeated with lines of half as many, and with a Fourier series that is smoother from one line to the next, each time with other random shifts. That changes the given tables of Seebeck coefficients and conductivities by 5% or less, with a coefficient's size taken as at least 86 μV/K and at most 500.", "The undoped crystal's own electrons and holes change the coefficient by 10 μV/K or more up to 10¹⁸ per cm³ at 900 K, and the second set's often at heavier doping and lower temperature too. Those values hang on the gap, and on giving electrons and holes the same relaxation time.", "The undoped values hang on the gap, and the coefficient above all on the assumption that electrons and holes have the same relaxation time. At 600 and 900 K they hold only for a perfect crystal, since a real one's defects can outnumber so few carriers. At 300 K so few carriers cross the gap that they aren't given.", "The highest power factor is sought among the dopings of 10¹⁷ to 10²¹ per cm³ that give the coefficient the carriers' own sign, and leave the Fermi level within 0.5 eV of the gap. At 300 K its coefficient is under 100 μV/K in size, so the carriers' own conduction of heat would leave a poor thermoelectric."]}, "run_times": {"this_property": ["r²SCAN single point, 2 runs (12 atoms): 10 s (45 k-points) and 19 s (128 k-points) on 4 vCPUs (AMD EPYC).", "r²SCAN single point with band energies (12 atoms, 45 k-points, bands at 55 k-points): 7 s on 16 vCPUs (AMD EPYC).", "r²SCAN single point with band energies (12 atoms, 45 k-points, bands at 4 k-points): 9 s on 4 vCPUs (AMD EPYC).", "r²SCAN+SOC single point with band energies, 6 runs (12 atoms, 45 k-points): from 6 s (bands at 4 k-points) to 35 s (bands at 35 k-points) on 16 vCPUs, summing to 2.0 min.", "Gaussian-process model of a hybrid's correction to the bands, 3 runs: 1 to 2 s each on 4 vCPUs (AMD EPYC), summing to 5 s.", "HSE06+SOC single point with band energies, 2 runs (12 atoms, 12 k-points, light settings): 87 s (bands at 18 k-points) and 88 s (bands at 13 k-points) on 16 vCPUs (AMD EPYC).", "r²SCAN+SOC single point with band energies, 3 runs (12 atoms, 45 k-points, bands at 123 k-points): 73 s to 2.4 min each on 16 vCPUs (Intel Xeon), summing to 5.2 min.", "BoltzTraP2, band interpolation and Boltzmann transport, 3 runs (12 atoms, 8 bands): from 20 s to 30 s (both of those: 549 irreducible k-points) on 4 vCPUs (AMD EPYC), summing to 72 s.", "BoltzTraP2, band interpolation and search for valleys (12 atoms, 8 bands, 186 irreducible k-points): 8 s on 4 vCPUs (AMD EPYC).", "Together these used 2.9 vCPU-hours."]}}